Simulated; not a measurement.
{"formula": "Bi2O2(SeO4)", "space_group": "Ccce", "property": "point defect", "of": {"defect": "Mg on Bi's site"}, "method": {"name": "r²SCAN supercell at one k-point, searched from several starting structures in PBEsol, corrected for its size, and set against HSE06's band edges", "program": "VASP 6.6.1, with our DFT code for the band edges and the permittivity, and pydefect 0.10.1 for the correction", "known_error": "Twenty-four acceptors' levels were 0.26 eV from measured ones on average, and mostly too deep; formation energies were 0.5 eV off for Schottky and Frenkel pairs, nearly all in halides, and a like calculation of neutral oxygen vacancies was 0.8 eV off."}, "notes": ["Charges from +3 to −1 were calculated, in a supercell of 72 atoms whose images lie 10.0 Å apart. There, at one mean-value k-point, away from Γ, VASP relaxed 16 defect structures with PBEsol, and then, with r²SCAN, the best at each charge that the defect held. A relaxation stops, often at its first step in the second functional, once it is predicted to gain under 4 meV more in the first or 8 meV in the second, and that gain is counted. One that runs out of steps may have up to 50 meV left. The size correction (after Kumagai and Oba) uses a static permittivity of 23 to 63 by axis.", "Its structure at a charge of +1 isn't described here, and may differ by bonds that are broken or made. Only the nearest neighbours are listed, so longer bonds may be left out. In such a compound of Bi, HSE06's gap may be too wide as well as too narrow, and the levels' depths err with it. The edges' error also passes into the formation energies of charged states, and of those with a shallow or localised carrier.", "The remaining notes are on the crystal's structure and ground state.", "With spin–orbit coupling a gap in r²SCAN is usually too narrow, so it needn't be nearer the real one than the gap without."], "caution": "Some of these results are doubtful; see the notes after them.", "values": {"host_band_gap_eV": 3.53, "stable_charges": null, "transition_levels": [{"charges": "+2/+1", "above_valence_band_eV": null, "below_conduction_band_eV": null}, {"charges": "+1/-1", "above_valence_band_eV": null, "below_conduction_band_eV": null}], "formation_energy_with_fermi_level_at_valence_band_top_eV": {"+2": 0.24, "+1": null, "-1": 3.05}, "formation_energy_with_fermi_level_in_mid_gap_eV": 1.28, "growth_for_these_energies": {"chemical_potentials_from_elements_at_0_K_eV": {"Mg": -6.2, "Bi": -3.07}, "in_equilibrium_with": ["the phases into which the crystal would decompose, in its place", "solid Bi₁₄O₁₆(SeO₄)₅ (structure by analogy)", "solid Bi₂O(SeO₄)₂ (structure by analogy)", "solid Bi₂O₂(SeO₃) from the Materials Project", "solid MgSeO₄ from the Materials Project"]}, "unpaired_electrons": {"+2": 1, "+1": 0, "-1": 0}}, "structure": {"origin_choice": 2, "cell": {"a": 5.727, "b": 15.221, "c": 5.746}, "sites": [["Bi", "8f", 0, 0.5788, 0.25], ["Se", "4a", 0, 0.25, 0.25], ["O", "8h", 0.25, 0, 0.0116], ["O", "16i", 0.1569, 0.1803, 0.4063]], "relaxed_in": "r²SCAN", "starting_structure": "a guess, made by putting other elements into another crystal's structure, and relaxing or resizing it with learned potentials"}, "ground_state": {"method": "r²SCAN", "program": "our DFT code", "energy_above_hull_meV_per_atom": 9, "magnetic_order": "none"}, "notes_on_the_results": {"notes": ["Aligned by the mean electrostatic potential, HSE06's valence-band top lies 0.53 eV below r²SCAN's, and its conduction-band bottom 0.29 eV above r²SCAN's, whose gap is 2.70 eV with the supercell's settings. These values leave out spin–orbit coupling, which narrows the ground state's gap by 0.48 eV. Unless it is said below, a deep level stays put while those edges move, so its depth changes by that edge's shift.", "At a charge of −1, it has 8 O at 2.15 to 2.70 Å, where Bi had 8 O at 2.32 to 2.66 Å. At a charge of +2, with one unpaired electron and 86% of the atoms' spin on two O, it has 6 O at 2.03 to 2.55 Å, where Bi had 8 O at 2.32 to 2.66 Å (of which 2 O are now 2.76 to 3.22 Å away), and lies 0.7 Å off the site, and one O atom has moved 1.6 Å towards the defect's site, and two O have formed a bond of 1.34 Å.", "By these energies the crystal can't form from O₂ at 1000 K and 1 bar (−1.10 eV for O), so, of the growths that its competing phases allow, the one that needs the least of that gas is taken, whether or not it is the best. These energies put the crystal 9 meV per atom above its competing phases of other formulas, which is within the functional's error, so it is taken as level with them, which narrows the chemical potentials' range or fixes them.", "The following capture's numbers are only for information, and aren't settled, since one of its two states is never stable. At a charge of 0 the defect can capture an electron from the conduction-band bottom, which frees 2.71 eV. The atoms then move, by 4.0 amu^½ Å in mass-weighted distance, and give 1.54 eV to phonons, so the emission peaks at 1.17 eV. Of that relaxation, 0.32 eV is the correction for the cell's size, mostly for the ions' polarisation beyond it. The motion and its forces are only those within the cell. By the forces that set off that motion, the phonons' mean energy is 59 meV, and so the Huang–Rhys factor is 26. That makes the band 0.71 eV wide at half its height in the cold, and 0.79 eV at 300 K. The two states' parabolas cross 0.22 eV up, which is the classical barrier to capture without light. Any error in HSE06's gap passes into these energies. This capture is at the level (0/−1), 0.82 eV above the valence-band top and 2.71 eV below the conduction-band bottom. That isn't among the levels above, since the state at a charge of 0 misses being stable by 0.11 eV where it comes nearest. In that state the hole traps itself. It is shared by two O, which close from 2.63 to 2.15 Å and hold 47% and 37% of its orbital.", "The closed shell at a charge of +1 came out unstable beside a stable open one, from whose structure it wasn't started. So a lower form or spin of it may have been missed, and its energy and levels aren't settled.", "These numbers aren't settled, and are only for information. The charges that came out stable are +2 and −1. With the Fermi level at the valence-band top, the formation energy came out at 1.44 eV at a charge of +1. Counted from the valence-band top, the runs put the level (+2/−1) at 0.93 eV.", "With the Fermi level at the valence-band top, the formation energy is 2.23 eV at a charge of 0. By these runs that charge is never stable.", "With the Fermi level less than 0.48 eV below the conduction-band bottom its energy is below zero, so it would form until it had pushed the Fermi level back.", "The remaining notes are on the crystal's structure and ground state.", "Without spin–orbit coupling, a wide gap in r²SCAN of an oxide of Bi is typically within about 10% of the measured edge of absorption."]}, "run_times": {"this_property": ["Our DFT code, r²SCAN single point, 2 runs (18 atoms): 10 s (36 k-points) and 22 s (160 k-points) on 4 vCPUs (AMD EPYC).", "Our DFT code, HSE06 single point with band energies (18 atoms, 36 k-points, bands at 3 k-points): 70 s on 16 vCPUs (AMD EPYC).", "Our DFT code, r²SCAN single point with band energies (18 atoms, 72 k-points, bands at 4 k-points): 17 s on 4 vCPUs (AMD EPYC).", "Our DFT code, r²SCAN DFPT Γ-point phonons, permittivity and Born charges with their ground state (18 atoms, 75 k-points, further k-points of its own for the field's response): 56 s on 16 vCPUs (AMD EPYC).", "pydefect, finite-size charge corrections, 26 runs: 2 to 4 s each on 4 vCPUs (AMD EPYC), summing to 61 s.", "Its runs, timed or not, include those on the perfect crystal, and any on an element, but not those behind its hull of competing phases."]}}